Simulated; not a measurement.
{"formula": "RuI3", "space_group": "R-3", "property": "relaxed structure and formation energy", "method": {"name": "r²SCAN+rVV10", "program": "dft", "known_error": "On layered crystals in our tests, it missed measured formation enthalpies by 0.08 eV per atom and volumes by 1.9% on average. Its competing phases and elements may have used any of our builds. Put on one zero, their energies agreed within 0.13 meV per atom in nine of ten, but about one magnetic run in fifty ended in another state."}, "notes": ["A learned potential took the relaxation's first steps, and DFT finished it. No distortion of lower symmetry was looked for, except any that an order of spins or orbitals brings, so the crystal may be unstable against one.", "The values with spin–orbit coupling rest on a further run, with no atom moved and the spins started along c. All the others leave it out.", "The hull is built from a list of measured and predicted phases of these elements, in the same method. Most of those were relaxed by a learned potential and then loosely by DFT, which in a few left the potential's cell as it was.", "In our tests the cohesive energies of 22 transition metals missed by 0.4 eV per atom on average, and a compound carries its elements' errors in proportion.", "The states at the Fermi level are averaged over about 0.1 eV.", "The formation energy is relative to hcp Ru and solid I₂.", "Without a U, r²SCAN+rVV10 can turn an insulating oxide or halide with moments into a metal.", "The magnetic orders were compared without spin–orbit coupling, which is strong on Ru, and can change which is lowest.", "r²SCAN+rVV10 can give a metal moments that are too large, or that the real one lacks, and can choose the wrong order."], "caution": "Some of these results are doubtful; see the notes after them.", "values": {"formation_energy_eV_per_atom": -0.144, "energy_above_hull_meV_per_atom": 0, "cohesive_energy_eV_per_atom": 2.91, "band_gap_eV": 0.0, "states_at_fermi_level_per_eV_per_atom": 0.68, "unenhanced_sommerfeld_coefficient_mJ_per_K2_per_mol_of_atoms": 1.6, "density_g_per_cm3": 6.13, "volume_Å3_per_atom": 32.61, "magnetic_order": "ferromagnetic", "kind_of_order_is_decided_in_this_method": true, "net_moment_μB_per_formula_unit": 1.0, "formation_energy_with_spin_orbit_eV_per_atom": -0.136, "band_gap_with_spin_orbit_eV": 0.0, "states_at_fermi_level_with_spin_orbit_per_eV_per_atom": 0.79, "dimensions_of_bonding": 2, "is_polar": false, "nearest_neighbours_Å": {"Ru–I": 2.67}, "neighbours": {"Ru": "6 I (3 at 2.67 and 3 at 2.68 Å) [RuI₆ octahedron, angles 85 to 93°]", "I": "2 Ru at 2.67 and 2.68 Å (95° apart)"}, "shortest_distances_of_other_pairs_Å": {"Ru–Ru": 3.96}, "lowest_mixture_of_other_formulas": [{"formula": "RuI4", "space_group": "Pbca", "share_of_atoms": 0.625, "formation_energy_eV_per_atom": -0.084, "structure_is_by_analogy": true}, {"formula": "RuI2", "space_group": "P-3m1", "share_of_atoms": 0.375, "formation_energy_eV_per_atom": -0.077, "structure_is_by_analogy": true}], "energy_above_that_mixture_meV_per_atom": -63}, "measured": ["Measured on RuI3 (hexagonal, P63/mcm): density 6 g/cm³ (298 K).", "Measured on RuI3 (phase not stated): formation enthalpy -65.7 kJ/mol (298 K)."], "structure": {"cell": {"a": 6.866, "c": 19.172}, "sites": [["Ru", "6c", 0, 0, 0.1665], ["I", "18f", 0.0014, 0.3585, 0.4211]], "relaxed_in": "r²SCAN+rVV10", "before_relaxation": {"source": "a calculated one from the Alexandria database", "space_group": "R-3", "cell": {"a": 6.998, "c": 20.742}, "sites": [["Ru", "6c", 0, 0, 0.1666], ["I", "18f", 0.0004, 0.367, 0.4267]]}}, "notes_on_the_results": {"notes": ["Through its 6 I, Ru shares edges with 3 Ru.", "The strongest bonds, judged by their lengths, form layers, and the shortest contact between those is I–I at 4.03 Å.", "Another structure of this formula, one built by analogy with a form of RuCl₃, in space group P3_112, is level with the crystal, and has nearly the same volume.", "The relaxed crystal is itself among the listed phases, one from Alexandria.", "The Ru ions lie on a symmetry axis and, by a rough count from the net moment, may have their d level partly filled. Uniform strains that split it led to no clearly lower state, but no run started from a Jahn–Teller distortion that alternates from ion to ion. So r²SCAN+rVV10 could have missed a gap that needs such a distortion, or an order of the orbitals or charges."]}, "run_times": {"relaxation_and_ground_state": ["The learned potential PET-MAD, first guess at the structure, which DFT may not use (8 atoms): 28 s on 4 vCPUs (Intel Xeon).", "r²SCAN+rVV10 single point, 9 runs (8 atoms): from 9 s (81 k-points, light settings) to 37 s (81 k-points, spin-polarised, light settings) on 4 vCPUs (Intel Xeon), summing to 3.0 min.", "r²SCAN+rVV10 single point, 14 runs (spin-polarised, light settings): from 5 s (16 atoms, 49 k-points) to 34 s (8 atoms, 4×4×4 k-mesh) on 16 vCPUs, summing to 3.4 min.", "r²SCAN+rVV10 relaxation, 4 runs (spin-polarised): from 27 s (8 atoms, 196 k-points, 7 steps) to 65 s (16 atoms, 196 k-points, 4 steps) on 16 vCPUs, summing to 2.5 min.", "r²SCAN+rVV10 single point (8 atoms, 81 k-points, spin-polarised, light settings): 2.0 min on 4 vCPUs (Intel Xeon).", "r²SCAN+rVV10 single point (8 atoms, 4×4×4 k-mesh, spin-polarised, light settings): 63 s on 16 vCPUs (Intel Xeon).", "r²SCAN+rVV10 single point with band energies, 3 runs (8 atoms, 392 k-points, spin-polarised): from 12 s (bands at 27 k-points) to 32 s (bands at 30 k-points) on 16 vCPUs, summing to 67 s.", "r²SCAN+rVV10 single point with density of states (8 atoms, 81 k-points, 648-point k-mesh for the density of states, spin-polarised): 11 s on 16 vCPUs (AMD EPYC).", "r²SCAN+rVV10+SOC single point with density of states (8 atoms, 81 k-points, 648-point k-mesh for the density of states): 70 s on 16 vCPUs (Intel Xeon).", "Together these used 2.9 vCPU-hours."]}}